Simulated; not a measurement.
{"material": "amorphous SiO₂/largely crystalline HfO₂ with an oxide layer of 50% Dy and 50% Ra", "family": "dipole layers between amorphous silica and largely crystalline hafnia", "design": {"dopant": "Dy", "codopant": "Ra", "share": 50}, "added_cations_1e14_per_cm2": {"Dy": 3.63, "Ra": 3.63}, "method": "Learned potentials made this structure. NEP89 quenched the two films, and PET-MAD relaxed them, and then, with every mass set to 25 u, melted the middle of the stack at 5000 K, held it at 3200 K for 4.5 ps, cooled it to 1400 K in 9 ps and then to 100 K, and relaxed it. r²SCAN in our DFT code at 500 eV (PAW, Γ point, dipole correction) then relaxed it for up to 12 steps, towards 0.12 eV/Å. Atoms tagged 0 stayed where the potentials put them, and those tagged 2 moved as one body. The undoped stacks' and crystalline oxides' values were calculated beforehand in our DFT code, with the same PAW files. A threshold shift is the vacuum step of a blank, which is the same stack with a layer of HfO₂, less this stack's. The learned potential is poor for open 4f shells, so it melted Y in place of Dy, and only the DFT relaxation tells the two apart. There Dy is trivalent, with its 4f electrons held in the core, so their levels are left out of the gap.", "check_against_measurements": "This method missed its check: for six elements, differences between mean shifts were 0.32 V off, where 0.25 was allowed and predicting no change gives 0.44. That supports a large change's direction, and not its size. The other quantities are unchecked. Measured with Dy alone, in other stacks: about −0.25 V from a 1 nm cap, of which an unknown share reached the interface (Van Elshocht et al., Journal of Vacuum Science and Technology B 27, 209, 2009). No measured shift was compared for Ra.", "limits": "There is no silicon channel, gate metal or fixed charge, and the layer was put at the interface by hand. The potentials have no explicit long-range electrostatics. PET-MAD's energies favour large dipoles more than r²SCAN's do, so it probably exaggerates differences between layers. The slab's free faces can set its gap. The melt's height is fixed by an assumed volume for each oxide, which the added thickness mostly repeats.", "note": "This is one small glass. Its step scatters from glass to glass by 0.6 to 1.2 V, depending on the layer, so only the mean of many is a prediction. A state's shares are as our DFT code divides it among the atoms, and another division would give other shares.", "caution": "Some of these results are doubtful; see the notes after them.", "zero_of_the_shifts": "The blank only adds HfO₂ to HfO₂, which should shift nothing, yet its vacuum step lies 0.26 ± 0.05 V from that of the stack with no layer, for an unknown cause. So the zero of these shifts is unsure by about that much, and those from the blank were mostly more negative than the measured ones.", "threshold_shift_of_all_cells_V": {"mean": -0.805, "standard_error": 0.084, "cells": 126, "mean_from_the_stack_with_no_layer": -0.534}, "r2SCAN": {"vacuum_step_hafnia_less_silica_eV": -0.752, "slab_gap_eV": 3.998, "highest_filled_state_shares": {"Si": 0.0, "O": 0.93, "Hf": 0.01, "Dy": 0.04, "Ra": 0.02}, "lowest_empty_state_shares": {"Si": 0.14, "O": 0.66, "Hf": 0.09, "Dy": 0.03, "Ra": 0.07}, "threshold_shift_V": -1.043, "largest_force_left_eV_per_angstrom": 1.344, "dopants": {"Dy": {"effective_coordination_number": 5.91, "oxygen_bond_angstrom": 2.274, "share_of_its_oxygens_on_Si": 0.27, "share_of_its_oxygens_on_Hf": 0.73}, "Ra": {"effective_coordination_number": 6.32, "oxygen_bond_angstrom": 2.813, "share_of_its_oxygens_on_Si": 0.4, "share_of_its_oxygens_on_Hf": 0.64}}, "Si_O_Si_bridges": 45, "oxygens_on_one_Si": 6, "O_O_bonds": 0}, "structure_from_the_learned_potentials": {"cell_angstrom": [10.5, 10.5, 30.0], "elements": "Si O O Si O O Si O O O O O O O O O O O Si Si O Si O O O O Si Si O O Si O O Si Si O Si O Si Si O O O O Si Si O O O O O O O Si Si O O O Si Si Si O O Si O O O Si O O O Si O O O O Hf O O O O Hf O O O O Hf O O O O O O Hf O Hf O O Hf O O O O Hf Hf Hf Hf Hf O Hf Hf Hf Hf O Hf Hf Hf O Hf O O O O Hf O Hf O O O O O O O O O O Hf O O Hf O Hf O O Dy Ra Ra O O O O Dy Ra O O Ra O O O Dy Dy O", "tags": "001001101000110110010000100110111011001001111000011011011100100101110101111211211112112222121222212212221121211121221122111221112212122211222112111111111111111111", "positions_angstrom": [[9.808, 4.388, 6.246], [6.827, 3.411, 8.04], [9.862, 7.042, 12.288], [0.954, 9.727, 6.693], [6.502, 7.398, 5.697], [5.033, 6.65, 10.0], [3.01, 4.527, 9.464], [2.878, 5.903, 8.602], [8.469, 7.685, 10.047], [0.759, 0.532, 5.708], [5.803, 4.938, 6.249], [9.678, 7.114, 7.701], [5.667, 5.544, 12.426], [4.804, 9.894, 11.055], [9.866, 4.404, 7.861], [3.193, 8.361, 9.635], [0.992, 1.142, 10.88], [4.779, 7.23, 7.534], [6.358, 0.833, 6.681], [9.901, 1.511, 10.877], [8.28, 4.0, 5.852], [10.03, 7.358, 6.138], [0.396, 3.266, 5.753], [7.738, 0.859, 7.58], [6.478, 4.246, 10.381], [0.888, 8.255, 6.012], [6.811, 3.658, 6.443], [8.732, 8.156, 11.608], [2.339, 9.541, 11.917], [4.859, 0.7, 7.397], [10.493, 4.116, 9.346], [3.861, 7.469, 12.103], [6.564, 3.161, 12.853], [3.263, 0.778, 7.832], [5.81, 3.276, 9.292], [3.402, 4.954, 11.026], [3.914, 7.117, 8.878], [10.159, 9.804, 7.715], [4.424, 0.929, 10.588], [6.037, 6.415, 6.893], [4.265, 3.652, 8.859], [9.497, 1.651, 12.455], [5.662, 1.826, 10.091], [1.602, 3.768, 9.308], [4.511, 6.098, 11.435], [0.844, 1.93, 6.558], [7.196, 6.24, 8.051], [6.655, 10.052, 5.7], [10.175, 5.834, 5.571], [3.493, 1.444, 11.853], [10.365, 5.362, 10.398], [2.39, 1.992, 7.121], [9.7, 9.422, 11.892], [2.052, 0.687, 11.981], [7.415, 8.677, 6.095], [7.463, 8.149, 12.563], [9.722, 2.967, 10.188], [3.303, 0.84, 9.43], [9.21, 0.554, 8.227], [8.287, 7.394, 8.469], [10.284, 1.33, 13.883], [6.299, 2.237, 5.837], [8.869, 8.301, 5.45], [3.597, 8.785, 11.162], [10.222, 1.77, 7.758], [8.339, 4.982, 12.127], [1.363, 0.767, 13.456], [6.83, 4.44, 11.932], [7.6, 8.695, 7.737], [9.079, 0.552, 9.845], [2.43, 9.941, 7.361], [9.948, 5.421, 11.977], [6.221, 2.778, 20.788], [9.762, 5.351, 20.641], [6.228, 5.638, 20.828], [6.24, 9.001, 24.539], [6.288, 4.134, 19.313], [2.631, 7.852, 20.585], [2.742, 9.004, 24.54], [10.146, 5.079, 16.84], [7.636, 8.247, 19.282], [1.06, 7.029, 16.851], [8.157, 3.066, 19.12], [4.487, 6.598, 22.536], [0.532, 3.037, 19.335], [6.179, 9.058, 16.683], [4.485, 2.6, 24.112], [9.739, 6.562, 24.497], [0.989, 9.323, 22.727], [2.739, 3.749, 24.55], [9.754, 7.912, 20.799], [6.236, 1.307, 24.483], [3.432, 3.316, 14.434], [2.739, 10.438, 23.007], [0.981, 1.352, 22.527], [6.241, 10.438, 23.01], [4.485, 1.348, 22.527], [2.284, 6.001, 15.723], [9.74, 10.442, 23.013], [9.74, 9.006, 24.545], [0.616, 7.967, 18.677], [4.49, 9.321, 22.721], [7.989, 1.351, 22.531], [4.491, 7.854, 24.117], [1.138, 1.434, 20.389], [7.821, 1.468, 20.382], [0.986, 2.6, 24.117], [2.762, 4.025, 18.907], [6.234, 3.749, 24.54], [0.956, 6.763, 20.388], [8.121, 6.723, 20.414], [9.754, 4.418, 18.701], [7.992, 7.854, 24.118], [6.215, 0.18, 20.798], [6.237, 5.189, 23.016], [2.738, 5.19, 23.023], [4.281, 6.643, 20.447], [2.704, 5.344, 20.878], [0.99, 7.856, 24.122], [9.737, 1.31, 24.488], [4.456, 5.374, 18.839], [2.813, 0.197, 20.874], [4.471, 0.234, 18.674], [9.739, 5.192, 23.024], [7.992, 6.6, 22.535], [5.37, 3.26, 14.499], [9.683, 0.546, 20.826], [7.844, 0.312, 18.725], [7.99, 4.074, 22.73], [7.993, 9.323, 22.725], [2.822, 2.644, 20.386], [2.739, 6.561, 24.493], [4.846, 8.089, 19.18], [2.735, 1.307, 24.478], [0.988, 4.076, 22.735], [6.242, 6.558, 24.488], [6.202, 9.527, 18.561], [1.018, 0.198, 18.852], [4.484, 4.071, 22.725], [7.987, 2.603, 24.117], [9.736, 3.751, 24.549], [4.528, 1.499, 20.324], [4.768, 2.905, 18.739], [0.985, 6.603, 22.539], [0.361, 8.809, 13.59], [3.26, 1.043, 16.287], [4.68, 6.753, 16.408], [2.4, 3.341, 17.122], [2.554, 8.431, 16.932], [10.452, 2.523, 14.891], [7.87, 5.519, 18.756], [1.526, 4.088, 15.087], [7.095, 10.068, 14.364], [0.293, 4.803, 13.17], [6.14, 4.65, 15.614], [8.501, 5.661, 15.007], [10.362, 7.715, 15.412], [1.298, 5.56, 18.709], [9.718, 10.462, 14.523], [9.612, 9.466, 19.224], [2.727, 9.273, 18.982], [5.553, 1.505, 15.252]]}, "structure_after_r2SCAN": {"cell_angstrom": [10.5, 10.5, 30.0], "elements": "Si O O Si O O Si O O O O O O O O O O O Si Si O Si O O O O Si Si O O Si O O Si Si O Si O Si Si O O O O Si Si O O O O O O O Si Si O O O Si Si Si O O Si O O O Si O O O Si O O O O Hf O O O O Hf O O O O Hf O O O O O O Hf O Hf O O Hf O O O O Hf Hf Hf Hf Hf O Hf Hf Hf Hf O Hf Hf Hf O Hf O O O O Hf O Hf O O O O O O O O O O Hf O O Hf O Hf O O Dy Ra Ra O O O O Dy Ra O O Ra O O O Dy Dy O", "tags": "001001101000110110010000100110111011001001111000011011011100100101110101111211211112112222121222212212221121211121221122111221112212122211222112111111111111111111", "positions_angstrom": [[9.808, 4.388, 6.246], [6.827, 3.411, 8.04], [9.754, 7.07, 12.291], [0.954, 9.727, 6.693], [6.502, 7.398, 5.697], [5.03, 6.642, 9.992], [3.002, 4.537, 9.477], [2.878, 5.903, 8.602], [8.415, 7.748, 10.036], [0.759, 0.532, 5.708], [5.803, 4.938, 6.249], [9.678, 7.114, 7.701], [5.645, 5.616, 12.446], [4.797, 9.934, 11.065], [9.866, 4.404, 7.861], [3.228, 8.396, 9.581], [0.927, 1.22, 10.724], [4.779, 7.23, 7.534], [6.358, 0.833, 6.681], [9.843, 1.603, 10.788], [8.28, 4.0, 5.852], [10.03, 7.358, 6.138], [0.396, 3.266, 5.753], [7.738, 0.859, 7.58], [6.429, 4.21, 10.434], [0.888, 8.255, 6.012], [6.811, 3.658, 6.443], [8.678, 8.216, 11.615], [2.288, 9.582, 11.757], [4.859, 0.7, 7.397], [10.45, 4.206, 9.343], [3.853, 7.521, 12.062], [6.463, 3.258, 12.992], [3.263, 0.778, 7.832], [5.806, 3.275, 9.3], [3.41, 4.968, 11.021], [3.914, 7.117, 8.878], [10.159, 9.804, 7.715], [4.386, 0.954, 10.585], [6.037, 6.415, 6.893], [4.265, 3.652, 8.859], [9.363, 1.736, 12.325], [5.65, 1.812, 10.084], [1.557, 3.845, 9.369], [4.489, 6.127, 11.432], [0.844, 1.93, 6.558], [7.196, 6.24, 8.051], [6.655, 10.052, 5.7], [10.175, 5.834, 5.571], [3.405, 1.477, 11.796], [10.085, 5.555, 10.158], [2.39, 1.992, 7.121], [9.645, 9.476, 11.858], [1.955, 0.703, 11.826], [7.415, 8.677, 6.095], [7.385, 8.228, 12.541], [9.643, 3.051, 10.118], [3.284, 0.833, 9.418], [9.21, 0.554, 8.227], [8.287, 7.394, 8.469], [10.195, 1.462, 13.732], [6.299, 2.237, 5.837], [8.869, 8.301, 5.45], [3.576, 8.825, 11.114], [10.222, 1.77, 7.758], [8.238, 5.058, 12.118], [1.208, 0.751, 13.259], [6.776, 4.452, 11.985], [7.6, 8.695, 7.737], [9.004, 0.6, 9.821], [2.43, 9.941, 7.361], [9.796, 5.508, 11.772], [5.864, 3.274, 19.662], [9.389, 5.879, 19.759], [5.885, 6.106, 19.783], [5.884, 9.478, 23.564], [5.922, 4.65, 18.107], [2.328, 8.332, 19.693], [2.386, 9.48, 23.566], [9.837, 5.562, 15.926], [7.257, 8.801, 18.353], [0.578, 7.378, 16.228], [7.775, 3.588, 18.08], [4.13, 7.075, 21.561], [-0.022, 3.51, 18.678], [5.963, 9.263, 15.725], [4.129, 3.077, 23.138], [9.382, 7.039, 23.522], [0.632, 9.8, 21.752], [2.382, 4.226, 23.575], [9.374, 8.461, 19.796], [5.88, 1.784, 23.508], [3.37, 4.075, 14.247], [2.383, 10.915, 22.032], [0.624, 1.829, 21.552], [5.884, 10.915, 22.035], [4.128, 1.824, 21.552], [1.524, 6.836, 14.526], [9.384, 10.919, 22.038], [9.384, 9.482, 23.57], [0.428, 8.565, 17.891], [4.133, 9.798, 21.746], [7.633, 1.828, 21.556], [4.134, 8.331, 23.142], [0.748, 1.883, 19.45], [7.455, 1.967, 19.369], [0.63, 3.077, 23.142], [2.46, 4.565, 18.171], [5.877, 4.226, 23.565], [0.588, 7.32, 19.519], [7.76, 7.252, 19.448], [9.395, 4.884, 17.804], [7.635, 8.331, 23.143], [5.879, 0.689, 19.863], [5.88, 5.666, 22.041], [2.381, 5.666, 22.048], [3.977, 7.162, 19.458], [2.384, 5.841, 19.942], [0.633, 8.333, 23.147], [9.38, 1.787, 23.513], [4.011, 5.944, 17.842], [2.449, 0.635, 19.922], [4.144, 0.702, 17.763], [9.382, 5.669, 22.049], [7.636, 7.077, 21.56], [5.218, 3.61, 14.61], [9.305, 0.952, 19.83], [7.452, 0.841, 17.702], [7.633, 4.551, 21.755], [7.636, 9.8, 21.75], [2.425, 3.083, 19.534], [2.383, 7.038, 23.518], [4.468, 8.592, 18.157], [2.378, 1.784, 23.503], [0.632, 4.553, 21.76], [5.886, 7.036, 23.513], [5.849, 10.006, 17.502], [0.698, 0.746, 17.838], [4.128, 4.548, 21.75], [7.63, 3.08, 23.142], [9.38, 4.228, 23.574], [4.176, 1.978, 19.366], [4.245, 3.428, 17.818], [0.628, 7.08, 21.564], [0.318, 8.966, 13.633], [2.588, 1.586, 15.717], [4.066, 7.297, 15.384], [1.792, 3.945, 16.509], [2.056, 8.971, 15.935], [10.582, 2.7, 14.594], [7.659, 6.114, 17.767], [1.196, 4.608, 14.558], [6.914, 10.738, 13.656], [0.37, 4.62, 12.486], [5.968, 4.887, 15.932], [7.678, 6.796, 14.796], [9.65, 8.286, 15.304], [0.837, 6.078, 17.897], [9.551, 10.698, 14.441], [9.26, 9.987, 18.128], [2.399, 9.747, 18.078], [5.193, 1.795, 15.113]]}, "notes_on_the_results": {"known_limit": "Where our DFT code holds a lanthanide's 4f shell in the core, it uses pslibrary's PAW files with an added f projector. That projector was set by agreement with VASP, so a repeat in VASP isn't wholly independent. "}, "run_times": ["melt and quench of 2 cells with the learned potential PET-MAD, 64 runs (162 atoms): 3,016 to 5,166 s each on 4 vCPUs (AMD EPYC, Intel Xeon).", "r²SCAN relaxation in our DFT code, 126 runs (162 atoms): 286 to 3,027 s each on 16 vCPUs (AMD EPYC, Intel Xeon).", "HSE06 single point in our DFT code, 4 runs (162 atoms): 567 to 840 s each on 16 vCPUs (AMD EPYC)."]}